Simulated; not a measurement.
{"formula": "ErGa", "space_group": "Cmcm", "property": "surface energy and work function", "of": {"face": "(1 1 0)", "termination": "Er, with Ga at 1.13 Å beneath it as cut"}, "method": {"name": "r²SCAN on a slab", "program": "our DFT code", "known_error": "In our r²SCAN tests on four faces of Fe and Ni, work functions were 0.25 to 1.0 eV too low, and Fe's mean surface energy matched measurement; other magnets' are untested."}, "notes": ["The slab was started in the crystal's magnetic order, and no other was tried at the face.", "The surface stress is rough: in our test on one face of a metal, it went from 0.8 to 1.9 N/m with the mesh and the thickness.", "The cut breaks 25.9 Er–Ga (3.01 to 3.13 Å) and 17.3 Er–Er (3.59 to 3.77 Å) bonds per nm², for the two new faces together.", "The slab is bare and stoichiometric. A learned potential (PET-OMat) chose its cut and starting positions, from which r²SCAN relaxed it. A reconstruction may have been missed, and no other thickness was tried.", "The remaining notes are on the crystal's structure and ground state.", "Er is calculated as trivalent, with its 4f electrons held in the core, so their moment and levels are left out. Its PAW file is pslibrary's, regenerated with an added f projector that was set by agreement with VASP."], "caution": "The crystal's structure or ground state is in some doubt; see the notes after the results.", "structure": {"cell": {"a": 4.267, "b": 10.689, "c": 4.019}, "sites": [["Er", "4c", 0, 0.139, 0.25], ["Ga", "4c", 0, 0.4243, 0.25]], "relaxed_in": "r²SCAN", "starting_structure": "a calculated one from the Materials Project", "slab": {"atoms": 12, "thickness_A": 11.9, "surface_cell": {"a": 4.02, "b": 5.75, "gamma": 90.0}}}, "values": {"surface_energy_J_per_m2": 1.65, "work_function_eV": 2.44, "tensile_surface_stress_averaged_over_directions_N_per_m": 0.0, "outer_atoms_move_out_from_slab_middle_A": {"Er": -0.31}}, "ground_state": {"method": "r²SCAN", "program": "our DFT code", "energy_above_hull_meV_per_atom": 0, "magnetic_order_without_4f_moments": "ferromagnetic"}, "notes_on_the_results": {"notes": ["The remaining notes are on the crystal's structure and ground state.", "DFT often gives a metal weak moments, outside its 4f shells, that the real one lacks, so this one's may not be real. In the real crystal, ordered 4f spins can induce such weak moments, and set their order."]}, "run_times": {"this_property": ["The learned potential PET-OMat, first guess at the structure, which DFT may not use (4 atoms): 9 s on 4 vCPUs (AMD EPYC).", "The learned potential PET-OMat, screening and relaxations of candidate slabs, 3 runs (at most 96 atoms): from 18 s (1 face) to 64 s (12 faces) on 16 vCPUs (AMD EPYC), summing to 1.7 min.", "Our DFT code, r²SCAN relaxation in a fixed cell, 4 runs (12 atoms, spin-polarised, cell with vacuum, 4 steps): from 31 s (81 k-points) to 88 s (63 k-points) on 16 vCPUs (Intel Xeon), summing to 3.9 min.", "Our DFT code, r²SCAN single point, 6 runs (spin-polarised): from 39 s (4 atoms, 2,366 k-points) to 2.5 min (12 atoms, 169 k-points, cell with vacuum) on 16 vCPUs (Intel Xeon), summing to 8.5 min.", "Together these used 3.8 vCPU-hours.", "These runs were for 3 cuts of its faces together."]}}